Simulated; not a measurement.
{"material": "P6₃/mmc Ti₂AlN(0001) on Fd-3m LuRh₂(111)", "family": "joints between two conductors", "design": {"substrate": "LuRh2", "film": "Ti2AlN", "fit": 1}, "method": "One abrupt interface between two stoichiometric slabs in vacuum, at 0 K, with the film strained to the substrate. Indices are on the axes of each space group's standard setting. Each crystal was relaxed beforehand in r²SCAN+rVV10 in VASP. The learned potential PET-MAD ranked its faces and endings, and with D3 chose the arrangement, and but for magnetic metals and some other magnets set the film's thinning and inner displacements and each slab's far face, which DFT holds as they are. r²SCAN+rVV10 in our DFT code (PAW, 480 eV, dipole correction) relaxed up to 6 Å on each side of the interface, and the same atoms of each slab alone, for up to three pairs of endings. The values are those of the pair with the highest work of separation less the cost of its two cuts, which is the potential's less what the bare slabs gain in DFT.", "check_against_measurements": {"summary": "The works were compared with published values for 30 pairs. The 6 pairs of solid elements, whose values rest on estimated surface energies, were 0.27 J/m² off (root mean square), but the 24 of a metal on a carbide, nitride or boride, mostly measured as liquid drops and then raised by 28% (the median by which the solid metals' calculated surface energies exceed their liquids' measured surface tensions), were 1.3 J/m² too high on average, and their differences hardly beat predicting none (1.15 against 1.26 J/m²). The work functions of 41 faces, nearly all of elements, were 0.31 eV off, and 0.11 eV too low on average. Works between other compounds, and the distance, are unchecked. About a fifth of the library was added after this comparison: most of its magnets, ordered alloys and semimetals, every crystal of over 24 atoms, and those with Pr, Nd or a noble gas.", "properties": {"work of separation": {"bar": "missed, with an error in a change of 1.18 J/m², against a bar of 0.45 and 1.44 for predicting no change", "least_change_taken_as_resolved": "1.45 J/m²"}, "contact potential": {"bar": "missed, with an error in a change of 0.41 eV, against a bar of 0.30 and 0.82 for predicting no change", "least_change_taken_as_resolved": "0.45 eV"}}}, "known_limit": "Where our DFT code holds a lanthanide's 4f shell in the core, it uses pslibrary's PAW files with an added f projector. That projector was set by agreement with VASP, so a repeat in VASP isn't wholly independent.", "warnings": ["The 4f electrons of Lu are held in the core, as for a trivalent atom, by pslibrary's PAW files with an added f projector that was set by agreement with VASP.", "Nothing tests how far the two crystals would react in time, or whether this interface could be grown. Other faces, endings or oxygen contents can give very different values."], "substrate": {"formula": "LuRh2", "space_group": "Fd-3m", "lattice_lengths_A": [7.389, 7.389, 7.389], "face": "(111)", "cells_in_the_ending": 1, "outer_planes_before_relaxing": "Rh₃, Lu at 1.6 Å, Rh at 2.1 Å, Lu at 2.7 Å", "on_the_relaxed_bare_face": "each element's outermost atom lies at a depth of 0.0 Å for Rh and 1.2 Å for Lu", "bare_work_function_eV": 5.24}, "film": {"formula": "Ti2AlN", "space_group": "P6_3/mmc", "lattice_lengths_A": [2.975, 2.975, 13.605], "face": "(0001)", "cells_in_the_ending": 1, "outer_planes_before_relaxing": "Ti, N at 1.2 Å, Ti at 2.3 Å", "on_the_relaxed_bare_face": "each element's outermost atom lies at a depth of 0.0 Å for Ti, 1.1 Å for N and 4.5 Å for Al", "note": "The lattice lengths are the unstrained crystal's, and the bare levels the strained film's.", "bare_work_function_eV": 4.9}, "fit": "3 cells of Ti₂AlN(0001) on 1 of LuRh₂(111), with [01-10] along [10-1], in 23.6 Å² and 42 atoms; the film is strained by +1.4% and +1.4% in the plane and −0.7% along its normal", "values": {"work_of_separation_J_per_m2": 5.46, "shortest_distance_across_A": 2.58, "contact_potential_eV": -0.34}, "standard_errors": {}, "definitions": {"work_of_separation_J_per_m2": "The energy to part the interface into two relaxed slabs, with the film still strained.", "shortest_distance_across_A": "The shortest distance between an atom of the substrate and one of the film.", "contact_potential_eV": "The film's work function less the substrate's, on the bare faces that join."}, "search": ["the learned potential PET-MAD, with D3's dispersion, relaxed 48 placings of 6 pairs of endings, and has a work of separation of 6.08 J/m² for this one", "LuRh₂ ends, before relaxing and in one cell of its face, in Rh₃, Lu at 1.6 Å, Rh at 2.1 Å, Lu at 2.7 Å", "Ti₂AlN ends, before relaxing and in one cell of its face, in Ti, N at 1.2 Å, Ti at 2.3 Å"], "other_endings": ["in the same DFT with Ti₂AlN ending in Al, Ti at 2.2 Å, which ranks 0.84 J/m² behind: contact potential −1.20 eV and work of separation 4.60 J/m², with a bare work function of 4.04 eV for Ti₂AlN and Al–Rh nearest across (its joined cell's furthest atom, of Rh, moved 0.38 Å)", "in the same DFT with LuRh₂ ending in Lu, Rh₃ at 1.6 Å, which ranks 1.37 J/m² behind: contact potential +2.30 eV and work of separation 4.20 J/m², with a bare work function of 2.60 eV for LuRh₂ and Ti–Rh nearest across (its joined cell's furthest atom, of Lu, moved 2.71 Å; less sure, for a rearranged joined cell)"], "bonding": "shortest distance across 2.58 Å (Ti–Rh, the film's atom first); contacts within 1.17 times their covalent radii and 0.7 Å of both atoms' shortest: Ti–Rh 38.1 per nm² at 2.58–3.12 Å, Ti–Lu 4.2 per nm² at 3.36 Å", "structure": {"cell_A": [[5.225, 0.0, 0.0], [-2.613, 4.525, 0.0], [0.0, 0.0, 38.4]], "symbols": "Lu Rh Lu Rh Rh Rh Lu Rh Lu Rh Rh Rh Lu Rh Lu Rh Rh Rh Al Ti N Ti Al Ti N Ti Al Ti N Ti Al Ti N Ti Al Ti N Ti Al Ti N Ti", "substrate_atoms": 18, "positions_from_the_learned_potential_A": [[2.61, 1.5, 7.07], [2.61, 4.52, 7.37], [0.0, 3.01, 8.17], [3.93, 0.74, 9.56], [1.29, 0.75, 9.56], [2.62, 3.03, 9.56], [-0.0, 3.02, 11.27], [2.61, 1.51, 11.68], [0.0, 0.0, 12.25], [1.31, 2.26, 13.85], [3.92, 2.25, 13.85], [2.61, 0.0, 13.84], [2.61, 4.52, 15.42], [0.0, 3.02, 15.97], [2.61, 1.51, 16.59], [-1.44, 3.55, 18.11], [1.18, 4.0, 18.11], [0.26, 1.5, 18.11], [0.88, 1.51, 31.33], [0.01, 3.02, 29.11], [1.75, 3.02, 27.95], [0.87, 1.51, 26.81], [0.0, 3.02, 24.61], [0.89, 1.51, 22.42], [1.75, 3.0, 21.28], [0.0, 3.02, 20.17], [-1.73, 3.02, 31.33], [0.01, 0.0, 29.11], [1.75, 0.0, 27.95], [-1.74, 3.02, 26.81], [0.0, 0.0, 24.61], [3.48, 3.01, 22.42], [1.76, 0.02, 21.28], [0.0, 0.0, 20.19], [0.88, 4.52, 31.33], [2.62, 1.51, 29.11], [-0.87, 1.51, 27.95], [3.49, 0.0, 26.81], [2.62, 1.51, 24.61], [3.48, 0.01, 22.42], [4.33, 1.51, 21.28], [2.62, 1.51, 19.95]], "relaxed_positions_A": [[2.61, 1.5, 7.07], [2.61, 4.52, 7.37], [0.0, 3.01, 8.17], [3.93, 0.74, 9.56], [1.29, 0.75, 9.56], [2.62, 3.03, 9.56], [-0.0, 3.02, 11.27], [2.61, 1.51, 11.68], [0.0, 0.0, 12.25], [1.3, 2.25, 13.83], [3.9, 2.28, 13.84], [2.61, 0.01, 13.83], [2.6, 4.53, 15.42], [0.0, 3.02, 15.93], [2.61, 1.52, 16.65], [-1.4, 3.63, 18.07], [1.22, 3.92, 18.08], [0.17, 1.51, 18.07], [0.88, 1.51, 31.36], [0.0, 3.02, 29.15], [1.74, 3.03, 27.99], [0.87, 1.52, 26.85], [0.0, 3.03, 24.65], [0.88, 1.52, 22.43], [1.75, 3.01, 21.28], [0.0, 3.03, 20.16], [-1.73, 3.02, 31.36], [0.0, 0.01, 29.15], [1.74, 0.01, 27.99], [-1.74, 3.03, 26.85], [0.0, 0.01, 24.65], [3.48, 3.02, 22.43], [1.75, 0.03, 21.28], [-0.0, 0.01, 20.17], [0.88, 4.53, 31.36], [2.61, 1.52, 29.15], [-0.87, 1.52, 27.99], [3.48, 0.01, 26.85], [2.61, 1.52, 24.65], [3.48, 0.02, 22.43], [4.33, 1.52, 21.29], [2.61, 1.52, 20.01]], "largest_force_eV_per_A": 0.061}, "run_times": ["structure search with the learned potential PET-MAD and D3 (42 atoms): 125 s on 16 vCPUs (Intel Xeon).", "r²SCAN+rVV10 relaxation of a slab in our DFT code, 5 runs (18 to 42 atoms): 31 to 296 s each on 16 vCPUs (AMD EPYC, Intel Xeon).", "r²SCAN+rVV10 single point of a slab in our DFT code, 5 runs (18 to 42 atoms): 22 to 322 s each on 16 vCPUs (AMD EPYC, Intel Xeon).", "r²SCAN+rVV10 relaxation of a slab in our DFT code, 2 runs (24 atoms): 19 to 32 s each on 16 vCPUs (AMD EPYC, Intel Xeon).", "r²SCAN+rVV10 single point of a slab in our DFT code, 2 runs (24 atoms): 32 to 44 s each on 16 vCPUs (Intel Xeon)."]}